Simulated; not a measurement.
{"formula": "Tb3Al", "space_group": "Pm-3m", "property": "electric field gradients and quadrupole couplings", "method": {"name": "r²SCAN", "program": "our DFT code", "known_error": "In our tests on 74 crystals, none a known magnet or with a U, 83 quadrupole couplings lay typically 10% from the measured ones, but small ones can be far off, and in four salts with nearly degenerate d orbitals Fe's Mössbauer splittings were mostly 1.6 to 3 times too large."}, "notes": ["The gradients are for atoms at rest. Vzz is the tensor's principal value of largest size.", "The gradients are those of the magnetic state, whose order, uneven filling of the orbitals or slight distortion can give a site a gradient or an asymmetry that the structure's symmetry forbids. Where it makes a site's atoms differ, the largest is given.", "In our tests on five metals of lanthanides with 4f in the core, each relaxed in both codes, our DFT code's and VASP's gradients at atoms other than the lanthanide and Pt differed by up to a quarter, and small ones and their asymmetries by more.", "The remaining notes are on the crystal's structure and ground state.", "A real form can lie above another if it is made at high pressure or temperature. DFT can also misrank two forms, as r²SCAN puts rutile above anatase, and hcp Co above bcc.", "Tb is calculated as trivalent, with its 4f electrons held in the core, so their moment and levels are left out. Its PAW file is pslibrary's, regenerated with an added f projector that was set by agreement with VASP."], "caution": "The crystal's structure or ground state is in some doubt; see the notes after the results.", "structure": {"cell": {"a": 4.756}, "sites": [["Tb", "3c", 0, 0.5, 0.5], ["Al", "1a", 0, 0, 0]], "relaxed_in": "r²SCAN", "starting_structure": "a calculated one from the Materials Project"}, "values": {"sites": {"Tb": {"Vzz_1e21_V_per_m2": null}, "Al": {"Vzz_1e21_V_per_m2": 0.0}}}, "ground_state": {"method": "r²SCAN", "program": "our DFT code", "energy_above_hull_meV_per_atom": 25, "magnetic_order_without_4f_moments": "ferromagnetic", "kind_of_order_is_decided_in_this_method": false}, "notes_on_the_results": {"notes": ["In 10²¹ V/m², Vzz comes out as +13.2 (asymmetry 0.00) at Tb. That isn't given as a value, since the 4f electrons are frozen as a round shell, which leaves out their own gradient.", "The remaining notes are on the crystal's structure and ground state.", "Another structure of this formula, one built by analogy with a form of Ce₃Al, in space group P6_3/mmc, lies 19 meV per atom below the crystal.", "The magnetic order is undecided, since the lowest states are too close to rank with confidence. DFT often gives a metal weak moments, outside its 4f shells, that the real one lacks, so this one's may not be real."]}, "run_times": {"this_property": ["Our DFT code, r²SCAN single point with electric field gradients (4 atoms, 9,826 k-points, spin-polarised): 25 s on 16 vCPUs (AMD EPYC).", "Our DFT code, r²SCAN single point with electric field gradients (4 atoms, 3,456 k-points, spin-polarised): 48 s on 4 vCPUs (AMD EPYC).", "Together these used 9.9 vCPU-minutes."]}}